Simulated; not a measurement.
{"formula": "Pb4Zr3TiO12", "space_group": "I4mm", "property": "electronic permittivity and Born charges", "method": {"name": "HSE06 perturbation theory, with the ions held, on the structure from r²SCAN", "program": "dft", "known_error": "In our tests of HSE06 on 19 crystals without moments, the electronic permittivity was typically 2% from the measured one, and at worst 35% too low."}, "notes": ["Those differ slightly, which adds to the error of any difference between the runs, and can by itself fail a check.", "The indices and the reflectance, at normal incidence, hold well below the gap and above the vibrations, and the polarisability is by Clausius and Mossotti's relation. A single permittivity is a mean over directions, and the single index and the reflectance follow from the mean electronic permittivity. The principal indices are listed lowest first, and the birefringence is their spread.", "Tensors have x along a and y in the plane of a and b, and a Born tensor is that of the atom at its site's listed position, with a row for each direction of the field. An element's sites are numbered in the structure's order.", "The values leave out spin–orbit coupling.", "The remaining notes are on the crystal's structure and ground state.", "The gap in r²SCAN is typically 20 to 30% too narrow, by our tests.", "With spin–orbit coupling a gap in r²SCAN is usually too narrow, so it needn't be nearer the real one than the gap without."], "caution": "Some of these results are doubtful; see the notes after them.", "structure": {"cell": {"a": 8.148, "c": 8.56}, "sites": [["Pb", "8c", 0.2385, 0.2385, 0], ["Zr", "2a", 0, 0, 0.2901], ["Zr", "4b", 0, 0.5, 0.2836], ["Ti", "2a", 0, 0, 0.774], ["O", "2a", 0, 0, 0.0598], ["O", "2a", 0, 0, 0.57], ["O", "4b", 0, 0.5, 0.0535], ["O", "8d", 0.2405, 0, 0.8204], ["O", "8d", 0.2511, 0, 0.3276]], "relaxed_in": "r²SCAN", "starting_structure": "an ordered model of a disordered alloy, made by putting other elements into a structure from the Materials Project or the Crystallography Open Database and relaxing it with the learned potential PET-OMat"}, "values": {"electronic_permittivity": 5.31, "refractive_index": 2.3, "principal_refractive_indices": [2.27, 2.321, 2.321], "birefringence": 0.051, "reflectance_below_the_gap": 0.156, "electronic_polarisability_Å3_per_formula_unit": 40.0, "electronic_permittivity_tensor": [[5.39, 0, 0], [0, 5.39, 0], [0, 0, 5.15]], "born_charges_e": [{"site": "Pb", "mean": 3.47, "tensor": [[3.76, 0.03, 0.02], [0.03, 3.76, 0.02], [0.05, 0.05, 2.89]]}, {"site": "Zr1", "mean": 5.7, "tensor": [[5.67, 0, 0], [0, 5.67, 0], [0, 0, 5.76]]}, {"site": "Zr2", "mean": 5.61, "tensor": [[5.51, 0, 0], [0, 5.52, 0], [0, 0, 5.81]]}, {"site": "Ti", "mean": 5.12, "tensor": [[5.1, 0, 0], [0, 5.1, 0], [0, 0, 5.16]]}, {"site": "O1", "mean": -2.93, "tensor": [[-2.41, 0, 0], [0, -2.41, 0], [0, 0, -3.98]]}, {"site": "O2", "mean": -2.7, "tensor": [[-1.7, 0, 0], [0, -1.7, 0], [0, 0, -4.7]]}, {"site": "O3", "mean": -3.0, "tensor": [[-2.13, 0, 0], [0, -2.45, 0], [0, 0, -4.41]]}, {"site": "O4", "mean": -2.99, "tensor": [[-4.28, 0, -0.01], [0, -2.63, 0], [-0.12, 0, -2.07]]}, {"site": "O5", "mean": -3.08, "tensor": [[-4.45, 0, -0.09], [0, -2.72, 0], [-0.01, 0, -2.09]]}]}, "ground_state": {"method": "r²SCAN", "program": "dft", "energy_above_hull_meV_per_atom": 40, "magnetic_order": "none"}, "notes_on_the_results": {"notes": ["The field's k-mesh was a little too coarse. So HSE06's response is corrected by two thirds of the change that r²SCAN shows from that mesh to a converged one, since HSE06's electronic permittivity changed by about that share in our tests. Uncorrected, the mean electronic permittivity is 5.24.", "The structure's stability wasn't tested in HSE06. In r²SCAN a vibration at Γ is imaginary, at 60i cm⁻¹.", "The remaining notes are on the crystal's structure and ground state.", "Another structure of this formula, one from the Materials Project in space group Pm, lies 9 meV per atom below the crystal."]}, "run_times": {"this_property": ["HSE06 single point (20 atoms, 16 k-points): 16 s on 16 vCPUs (AMD EPYC).", "HSE06 DFPT permittivity and Born charges with their ground state (20 atoms, 16 k-points): 6.7 min on 16 vCPUs (AMD EPYC).", "r²SCAN DFPT permittivity and Born charges with their ground state (20 atoms, 16 k-points): 2.2 min on 4 vCPUs (AMD EPYC).", "r²SCAN DFPT permittivity and Born charges with their ground state (20 atoms, 4×4×4 k-mesh, 4×4×4 k-mesh for the density and further k-points of its own for the field's response): 22 s on 16 vCPUs (AMD EPYC).", "Together these used 2.1 vCPU-hours."]}}